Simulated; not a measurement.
{"kind": "a ferroelectric domain wall in a random alloy", "material": "Al₀.₈₃₃Sc₀.₁₆₇N", "phase": "wurtzite (P6₃mc), whose non-polar parent has flat hexagonal layers. That phase is assumed, and needn't be the stable one, nor switch in practice", "condition": "on its own relaxed lattice", "wall": "180° wall on (10-10), the zigzag inversion boundary IDB*", "method": "Plane-wave PAW DFT at 0 K, with no applied field and no zero-point energy, in the DFT code, whose builds are named with the runs below. The main method is r²SCAN+rVV10, on whose forces the structures were relaxed. The periodic cell has 216 sites and two walls, and is 25 Å long. It holds one random arrangement (number 2), with the guests spread evenly over the planes, and its lattice is the single domain's, relaxed in the host's shape. The wall's energy is the mean of four walls, from two cells in which the domains have changed places, so that the alloy's local preference for either domain cancels. One wall was then put at four places, 2.8 Å apart, which climbing elastic bands join, with the wall held flat, so that all the rows of atoms in one plane reverse together. A wall that moves row by row meets lower barriers. The learned potential PET-MAD proposed starts and steps. It relaxed 6 shaken copies of each single domain, 11 of each place of the wall and several starting paths for each band, and DFT tried the lowest. A copy of a single domain in which a row had reversed wasn't counted, though in a rich alloy one can be lower. The values in r²SCAN, PBEsol, LDA and HSE06 are single points on the main method's structures, stretched as each one's lattice of the pure host is, which tend to agree better than separate relaxations would. In a rich alloy the pure host's stretch leaves the other methods under stress. The DFT code's energies are on a shifted 2×2×1 k-mesh, at a cutoff of 540 eV (510 in HSE06). Its search for lower electronic states was on for each of those points, which were closed shells, without spin.", "numerical_checks": "One arrangement in a small cell is only a sample. Along one series of AlScN the wall's energy strayed from a smooth trend by up to about 20%. Barriers hold only for the cell that is named, since in AlN eight lone defects' effects on one changed by 100% of their mean size, on average, in a cell of twice the area.", "series": ["The 180° wall on (10-10), the zigzag inversion boundary IDB*, in AlN alloyed with Sc, in arrangement 2, changing the share of its Al that is replaced", "The 180° wall on (10-10), the zigzag inversion boundary IDB*, in AlN with about 17% of its Al replaced, in arrangement 2, changing the guests"], "lab_check": "No measured barrier or binding energy was found, nor any directly measured wall energy, so those are unchecked. The main method met five of six marks on walls' structure and gap, which were set beforehand. At GaN's (10-10) wall one domain's Ga layers lie 7.5 pm along c from the other's N layers, against a measured 8 ± 1 (7% less), and the wall expands by 4.7 pm, against 0 ± 4, which is the miss (1.7% of the planes' spacing; Labat et al., doi:10.1021/acsnano.5b03857). That plane is lower than (11-20), as is seen. The gap there is unchanged within 0.4%, where luminescence suggests a fall of 0.55% (arXiv:1607.04036). That met its mark only barely, so small changes of a gap shouldn't be trusted. In GaN with 31% Sc, the steps between facing columns are 2% larger for the metals, and 15% smaller for N, than those imaged in a film that its authors modelled at that share (arXiv:2312.08645).", "wall_energy_mJ_per_m2": {"r²SCAN+rVV10": 177, "r²SCAN": 167, "PBEsol": 173, "LDA": 182, "HSE06": 168}, "mean_barrier_of_the_three_steps_in_both_directions_mJ_per_m2": {"r²SCAN+rVV10": 440, "r²SCAN": 440, "PBEsol": 396, "LDA": 417, "HSE06": 433}, "agreement": "The methods agree on the sign of the wall's energy, and span 8% of the largest value. The methods agree on the sign of the mean barrier to one step of the wall, and span 10% of the largest value.", "frame": "The wall lies in the xy plane, with the domain A above it and B below, and a step moves it upwards, so that B grows. From the non-polar parent, A's cations are shifted against its anions towards +x, and B's towards −x, and at a 90° wall both towards +z as well. A row is a line of atoms along x.", "steps": [{"band": 1, "cations_in_the_rows_that_reverse": {"Sc": 2, "Al": 10}, "barrier_upwards_and_downwards_eV": {"r²SCAN+rVV10": [2.289, 2.5], "r²SCAN": [2.294, 2.504], "PBEsol": [2.092, 2.277], "LDA": [2.16, 2.353], "HSE06": [2.255, 2.459]}}, {"band": 2, "cations_in_the_rows_that_reverse": {"Al": 10, "Sc": 2}, "barrier_upwards_and_downwards_eV": {"r²SCAN+rVV10": [2.528, 2.403], "r²SCAN": [2.529, 2.405], "PBEsol": [2.307, 2.189], "LDA": [2.398, 2.268], "HSE06": [2.48, 2.362]}}, {"band": 3, "cations_in_the_rows_that_reverse": {"Sc": 2, "Al": 10}, "barrier_upwards_and_downwards_eV": {"r²SCAN+rVV10": [3.117, 2.885], "r²SCAN": [3.123, 2.897], "PBEsol": [2.784, 2.585], "LDA": [2.875, 2.667], "HSE06": [3.07, 2.844]}}], "in_r²SCAN+rVV10": {"lattice_Å": {"a": 3.181, "c": 4.998}, "shift_between_the_domains_as_a_share_of_the_pure_host's": 0.96, "wall's_area_in_the_cell_Å2": 95.4, "pure_host's_wall_energy_mJ_per_m2": 257, "bonds_and_charges": {"about": "An ion's neighbours are the counter-ions within 1.27 times the mean of its three shortest bonds.", "in_a_single_domain": {"Al": {"ions_by_number_of_neighbours": {"4": 90}, "shortest_mean_longest_bond_Å": [1.85, 1.9, 1.988], "least_and_most_Bader_charge": [2.49, 2.5]}, "N": {"least_and_most_Bader_charge": [-2.5, -2.16]}, "Sc": {"ions_by_number_of_neighbours": {"4": 18}, "shortest_mean_longest_bond_Å": [2.02, 2.062, 2.161], "least_and_most_Bader_charge": [1.88, 1.9]}}, "within_2.9_Å_of_the_walls": {"Al": {"ions_by_number_of_neighbours": {"4": 40}, "shortest_mean_longest_bond_Å": [1.833, 1.894, 2.016], "least_and_most_Bader_charge": [2.49, 2.5]}, "N": {"least_and_most_Bader_charge": [-2.5, -2.19]}, "Sc": {"ions_by_number_of_neighbours": {"4": 7, "5": 1}, "shortest_mean_longest_bond_Å": [2.023, 2.082, 2.609], "least_and_most_Bader_charge": [1.88, 1.91]}}}}, "gap_on_the_k-mesh,_which_misses_Γ,_in_a_single_domain_and_with_the_walls_eV": {"r²SCAN+rVV10": [4.49, 4.46], "HSE06": [5.47, 5.4]}, "structure_in_r²SCAN+rVV10": {"about": "The atoms within 2.9 Å of the plane where the domains were joined, in Å.", "cell": [[9.996, 0.0, 0.0], [0.0, 9.542, 0.0], [-0.002, 1.583, 24.83]], "atoms": ["Sc -0.273 6.331 -1.859", "N 2.706 6.371 -1.858", "Al -0.332 -0.027 -1.883", "N 2.734 0.026 -1.832", "Al -0.345 3.230 -1.866", "N 2.808 3.174 -1.700", "Al 4.642 6.394 -1.884", "N 7.655 6.369 -1.856", "Al 4.661 -0.014 -1.779", "N 7.796 -0.159 -1.916", "Al 4.690 3.189 -1.822", "N 7.782 3.365 -1.920", "Al 2.178 7.957 -0.966", "N 0.280 8.049 -0.946", "Al 2.113 1.615 -0.961", "N 0.102 1.605 -1.011", "Al 2.243 4.766 -0.895", "N 0.343 4.643 -0.858", "Al 7.138 7.921 -0.971", "N 5.202 7.927 -0.925", "Sc 7.375 1.601 -0.950", "N 5.250 1.600 -0.953", "Al 7.119 4.819 -0.971", "N 5.209 4.810 -1.067", "Al 0.310 7.923 0.921", "N 2.211 7.819 0.899", "Al 0.243 1.650 0.914", "N 2.128 1.736 0.890", "Al 0.380 4.752 1.009", "N 2.385 4.794 1.007", "Al 5.346 7.955 0.954", "N 7.282 7.939 0.949", "Al 5.365 1.594 0.951", "N 7.280 1.607 1.115", "Sc 5.135 4.795 0.972", "N 7.274 4.773 0.940", "Sc 2.755 9.558 1.797", "N -0.232 9.545 1.703", "Al 2.807 3.167 1.866", "N -0.267 3.205 1.887", "Al 2.823 6.392 1.900", "N -0.249 6.348 1.852", "Al 7.862 9.521 1.841", "N 4.806 9.547 1.695", "Al 7.826 3.222 1.896", "N 4.689 3.037 1.923", "Al 7.833 6.347 1.837", "N 4.704 6.536 1.982"]}, "run_times": ["r²SCAN+rVV10 relaxation of the unit cell, with starts or steps proposed by the learned potential PET-MAD, and its Berry phases (4 atoms): 26 s on 8 vCPUs (AMD EPYC).", "r²SCAN+rVV10 relaxations and elastic bands of a clean wall in the DFT code, with starts or steps proposed by the learned potential PET-MAD (36 atoms): 259 s on 8 vCPUs (AMD EPYC).", "r²SCAN+rVV10 single points, with a search for lower electronic states (36 atoms): 39 s on 8 vCPUs (AMD EPYC).", "r²SCAN+rVV10 relaxations of the alloy's two single domains, in the DFT code, with starts or steps proposed by the learned potential PET-MAD (216 atoms): 190 s on 16 vCPUs (AMD EPYC).", "r²SCAN+rVV10 relaxations of the alloy with the wall at one place, in the DFT code, with starts or steps proposed by the learned potential PET-MAD, 5 runs (216 atoms): 141 to 223 s each on 16 vCPUs (AMD EPYC).", "r²SCAN+rVV10 elastic bands of one step of the wall, in the DFT code, with starts or steps proposed by the learned potential PET-MAD, 3 runs (216 atoms): 769 to 999 s each on 16 vCPUs (AMD EPYC).", "r²SCAN+rVV10 single points, with a search for lower electronic states (216 atoms): 897 s on 16 vCPUs (AMD EPYC).", "r²SCAN relaxation of the unit cell, with starts or steps proposed by the learned potential PET-MAD, and its Berry phases (4 atoms): 22 s on 8 vCPUs (AMD EPYC).", "r²SCAN single points, with a search for lower electronic states (216 atoms): 767 s on 16 vCPUs (AMD EPYC).", "PBEsol relaxation of the unit cell, with starts or steps proposed by the learned potential PET-MAD, and its Berry phases (4 atoms): 20 s on 8 vCPUs (AMD EPYC).", "PBEsol single points, with a search for lower electronic states (216 atoms): 302 s on 16 vCPUs (Intel Xeon).", "LDA relaxation of the unit cell, with starts or steps proposed by the learned potential PET-MAD, and its Berry phases (4 atoms): 17 s on 8 vCPUs (AMD EPYC).", "LDA single points, with a search for lower electronic states (216 atoms): 187 s on 16 vCPUs (AMD EPYC).", "HSE06 relaxation of the unit cell, with starts or steps proposed by the learned potential PET-MAD (4 atoms): 19 s on 8 vCPUs (AMD EPYC).", "HSE06 single points, with a search for lower electronic states (216 atoms): 125 s on one H200."]}